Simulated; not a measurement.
{"formula": "Ba7Ga(BO3)6", "space_group": "R-3", "property": "magnetic moments under pressure", "method": {"name": "r²SCAN, from cells of slightly less and more volume with the shape and atoms relaxed, at 0 K", "program": "dft", "known_error": "In our tests of r²SCAN on three strongly magnetic metals, the net moment's fall with pressure was within 12% of the measured one in two of them, but three times too small in YFe₂, and in 29 crystals whose d ln m/d ln V was 1 or more, another meta-GGA found no magnetic order in half, and typically differed by a factor of two in the rest."}, "notes": ["The remaining notes are on the crystal's structure and ground state.", "Without a U, r²SCAN can turn an insulating oxide or halide with moments into a metal.", "r²SCAN can give a metal moments that are too large, or that the real one lacks, and can choose the wrong order."], "caution": "The crystal's structure or ground state is in some doubt; see the notes after the results.", "values": {"log_moment_slope_with_log_volume": null, "hydrostatic_bulk_modulus_GPa": 66.7}, "structure": {"cell": {"a": 13.039, "c": 9.58}, "sites": [["Ba", "3a", 0, 0, 0], ["Ba", "18f", 0.042, 0.4711, 0.2999], ["Ga", "3b", 0, 0, 0.5], ["B", "18f", 0.0582, 0.19, 0.2551], ["O", "18f", 0.0069, 0.2529, 0.2062], ["O", "18f", 0.0359, 0.1463, 0.3913], ["O", "18f", 0.0388, 0.8647, 0.1728]], "relaxed_in": "r²SCAN", "starting_structure": "a guess, made by putting other elements into another crystal's structure, and relaxing or resizing it with learned potentials"}, "ground_state": {"method": "r²SCAN", "program": "dft", "energy_above_hull_meV_per_atom": 11, "magnetic_order": "ferromagnetic", "kind_of_order_is_decided_in_this_method": false}, "notes_on_the_results": {"notes": ["With 2% less and more volume (steps of 0.02 in ln V), and the shape and atoms relaxed, in the same magnetic order, the pressure changes by +1.40 and −1.27 GPa, which is a bulk modulus of 66.7 GPa. Each 1% of volume changes a by 0.44% and c by 0.12%.", "The moments are too weak for a slope, at 0.037 μB per atom. From the squeezed cell to the stretched one, the integral of the spin density's size is 0.037, 0.037 and 0.037 μB per atom.", "The remaining notes are on the crystal's structure and ground state.", "The magnetic order is undecided, since the lowest states are too close to rank with confidence.", "The ground state's Fermi level lies less than 0.1 eV below a gap of about 4.8 eV, with 1 hole between them for every 32 atoms. A functional without exact exchange, or a high symmetry, can spread out a carrier that the real crystal traps."]}, "run_times": {"this_property": ["r²SCAN relaxation in a fixed cell, 5 runs (32 atoms, 6×6×6 k-mesh, spin-polarised): from 42 s (1 step) to 1.9 min (5 steps) on 16 vCPUs (AMD EPYC), summing to 6.7 min."]}}